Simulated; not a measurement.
{"formula": "Rb6AmO6", "space_group": "R-3", "property": "effective masses", "method": {"name": "r²SCAN without spin–orbit coupling or phonons, as the bare bands' conductivity masses, averaged over each edge's carriers at 300 K", "program": "The DFT code and BoltzTraP2 26.3.1"}, "notes": ["A carrier's mass is the harmonic mean over directions.", "The distance to the next band is the least at one k-point, among the states within 0.1 eV of the edge.", "The masses are averaged over magnetic domains.", "A density-of-states mass is that of one band with both spins which would hold as many carriers.", "The moments are held in their order, which a real crystal may have lost at 300 K. Another order, even of nearly the same energy, can halve or double a heavy mass.", "In reality an actinide's 5f bands are much changed by spin–orbit coupling and by correlation, which are left out, so the figures for any edge that is made of them are only a rough guide.", "Coordinates of k are in the reciprocal axes of the conventional cell.", "The remaining notes are on the crystal's structure and ground state.", "Nearly all the compounds of Am from which the hull is built are copies of like elements' compounds, so a missing competing phase is likelier than usual.", "A partly filled 5f shell has several states in r²SCAN, and a calculation can end in one that is up to 0.1 eV per atom above the lowest, with another gap and another ranking of the magnetic orders. In our tests against measurement, r²SCAN bound trivalent americium too weakly, by about 0.8 eV for each Am atom, and tetravalent by 0.4. So it can make americium divalent where it really isn't.", "r²SCAN puts the filled 5f levels of americium too high and the empty ones too low, so the real gap may be much wider than r²SCAN's, as it was by 1.5 to 2 eV in our tests of three dioxides.", "r²SCAN can choose the wrong magnetic order, or give one to a crystal that really has none."], "caution": "Some of these results are doubtful; see the notes after them.", "values": {"electron_mass_mₑ": 25, "electron_masses_by_direction_mₑ": {"in the ab plane": 22, "along c": 37}, "electron_density_of_states_mass_mₑ": 10, "effective_density_of_conduction_states_at_300_K_per_cm3": 8e+20, "conduction_bottom_at": "Γ", "distance_to_the_next_conduction_band_of_its_spin_eV": 0.73, "distance_to_the_conduction_bottom_of_the_other_spin_eV": 1.36, "hole_mass_mₑ": 10, "hole_masses_by_direction_mₑ": {"in the ab plane": 8.5, "along c": 16}, "hole_density_of_states_mass_mₑ": 8.7, "effective_density_of_valence_states_at_300_K_per_cm3": 6.4e+20, "valence_top_at": "zone-boundary point k = (0.5, 0.5, 0)", "distance_to_the_next_valence_band_of_its_spin_eV": 0.0, "distance_to_the_valence_top_of_the_other_spin_eV": 0.95}, "structure": {"cell": {"a": 10.466, "c": 8.835}, "sites": [["Rb", "18f", 0.0473, 0.2549, 0.6661], ["Am", "3a", 0, 0, 0], ["O", "18f", 0.0343, 0.1791, 0.1379]], "relaxed_in": "r²SCAN", "starting_structure": "a guess, made by putting other elements into another crystal's structure, with its cell estimated from like compounds, by learned potentials and a fit to DFT's volumes"}, "ground_state": {"method": "r²SCAN", "program": "dft", "energy_above_hull_meV_per_atom": 0, "magnetic_order": "ferromagnetic", "kind_of_order_is_decided_in_this_method": false}, "notes_on_the_results": {"notes": ["HSE06 puts the conduction bottom at zone-boundary point k = (0.5, 0.5, 0), so the electrons' masses may differ from these.", "The gap of these bands, 0.49 eV, is well under HSE06's, 2.14, so their edges may be other states than the real ones, or have other shapes.", "The remaining notes are on the crystal's structure and ground state.", "The ground state's moments on americium are the spins alone, without the orbital moments that spin–orbit coupling brings. The real moments on americium, and their order, may be quite different, or they may vanish.", "The magnetic order is undecided, since the lowest states are too close to rank with confidence.", "A distortion to a lower symmetry strains the crystal by up to 0.3% and shifts atoms by up to 0.03 Å, which is averaged out in the structure that is given."], "on_the_method": {"known_error": "We have no test on magnets or on bands as narrow as its electrons' and holes', whose masses depend strongly on the functional, and whose real carriers often hop as small polarons."}}, "run_times": {"this_property": ["r²SCAN single point with band energies, 5 runs (13 atoms, 180 k-points, spin-polarised): from 65 s (bands at 106 k-points) to 2.9 min (bands at 312 k-points) on 16 vCPUs (Intel Xeon), summing to 8.5 min.", "BoltzTraP2, band interpolation and Boltzmann transport (13 atoms, 3 bands, 378 irreducible k-points): 3 s on 4 vCPUs (Intel Xeon).", "Together these used 2.3 vCPU-hours."]}}